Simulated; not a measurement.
{"formula": "Ba2GaTiTe5", "space_group": "Cmc2_1", "property": "orbital make-up of the electronic states", "method": {"name": "r²SCAN+rVV10, with Löwdin's projections of the states", "program": "our DFT code", "known_error": "In our tests on 61 crystals, our DFT code and VASP agreed within 0.05 eV on a centre and 1 point on a share nine times in ten, but another choice of orbitals often changes a share by 10 to 60% of itself, and typically moves a centre by 0.1 eV, or by 0.3 for an early metal's d and 0.7 for a metal's p."}, "notes": ["Our DFT code projects the states on free atoms' orbitals, made orthogonal by Löwdin's method, and our own script averages over energy, so counts and shares are approximate.", "A shell's centre is the mean energy of the middle 80% of its filled states, over all its element's atoms, and its marks are the means around their 10% and 90% points. Its count includes its share of the bonds, so a formally empty shell has one too.", "Energies are from the valence-band top, and states are counted down to −17 eV. A shell may have gaps between its marks, so its centre is a mean and needn't be a level. Weight in a distant band can pull a mark far out, and the centre too.", "The shares of the highest filled and the lowest empty state are means over any states that are degenerate with them. Those within 0.3 eV can differ, since a flatter band nearby can outweigh that state.", "The rest of the states lies in shells that aren't named, such as most elements' outer s, or in no orbital, as between the atoms. Most metals' empty p shells aren't projected on, so their neighbours' counts and shares take in part of that weight.", "The empty d shell of Ba is projected on for the shares, and not for the counts.", "The d shell of Ba is wide enough to take in part of the neighbours' states, so its weight in the filled states can be too high.", "These states are calculated without spin–orbit coupling, which would split Ba 5p and Te 5p.", "The remaining notes are on the crystal's structure and ground state.", "Without a U, the gap in r²SCAN+rVV10 of a compound with moments on an open d shell can be several times too narrow.", "r²SCAN+rVV10 can choose the wrong magnetic order, or give one to a crystal that really has none."], "caution": "The crystal's structure or ground state is in some doubt; see the notes after the results.", "structure": {"cell": {"a": 4.405, "b": 19.767, "c": 13.873}, "sites": [["Ba", "4a", 0, 0.1243, 0], ["Ba", "4a", 0, 0.1328, 0.3787], ["Ga", "4a", 0, 0.4383, 0.2619], ["Ti", "4a", 0, 0.2089, 0.6699], ["Te", "4a", 0, 0.0535, 0.6516], ["Te", "4a", 0, 0.2964, 0.0412], ["Te", "4a", 0, 0.308, 0.3125], ["Te", "4a", 0, 0.3467, 0.6871], ["Te", "4a", 0, 0.5018, 0.4234]], "relaxed_in": "r²SCAN+rVV10", "starting_structure": "a calculated one from the Alexandria database"}, "values": {"filled_shells": {"Ba 5p": {"electrons_per_atom": 6.0, "centre_eV": -13.5, "lower_mark_eV": -13.7, "upper_mark_eV": -12.8}, "Ga 4s": {"electrons_per_atom": 1.2, "centre_eV": -7.36, "lower_mark_eV": -12.0, "upper_mark_eV": -4.8}, "Ga 4p": {"electrons_per_atom": 1.9, "centre_eV": null, "lower_mark_eV": null, "upper_mark_eV": -2.1}, "Ti 3d": {"electrons_per_atom": 2.7, "centre_eV": -1.56, "lower_mark_eV": -4.2, "upper_mark_eV": -0.1}, "Te 5s": {"electrons_per_atom": 1.8, "centre_eV": -10.84, "lower_mark_eV": -12.1, "upper_mark_eV": -8.8}, "Te 5p": {"electrons_per_atom": 4.8, "centre_eV": -2.36, "lower_mark_eV": -4.3, "upper_mark_eV": -1.1}}, "shares_within_0.3_eV_of_the_valence_band_top_percent": {"Ti 3d": 81, "Te 5p": 14, "Ba 5d": 2, "the rest": 3}, "shares_within_0.3_eV_of_the_conduction_band_bottom_percent": {"Ti 3d": 31, "Te 5p": 27, "Ga 4s": 21, "Ga 4p": 6, "Ba 5d": 6, "Te 5s": 3, "the rest": 6}, "shares_of_the_highest_filled_state_percent": {"Ti 3d": 80, "Te 5p": 16, "Ba 5d": 2, "the rest": 2}, "shares_of_the_lowest_empty_state_percent": {"Te 5p": 36, "Ga 4s": 30, "Ga 4p": 10, "Ba 5d": 8, "Te 5s": 7, "Ti 3d": 4, "the rest": 5}}, "ground_state": {"method": "r²SCAN+rVV10", "program": "our DFT code", "energy_above_hull_meV_per_atom": 36, "magnetic_order": "antiferromagnetic", "kind_of_order_is_decided_in_this_method": false}, "notes_on_the_results": {"notes": ["Part of Ga 4p lies far down, among the s bands, which pull its lower mark down to −11.4 eV, and can pull its centre too, which comes out at −5.30 eV, so neither is given as a value.", "The highest energy at which Ba 5p holds most of the states is −13.22 eV, and the next band begins 0.85 eV above that.", "The remaining notes are on the crystal's structure and ground state.", "The magnetic order is undecided, since the lowest states are too close to rank with confidence."]}, "run_times": {"this_property": ["Our DFT code, r²SCAN+rVV10 single point with density of states, 2 runs (36 atoms, 63 k-points, 156-point k-mesh for the density of states, spin-polarised): 16 min each on 16 vCPUs (AMD EPYC).", "Of these, the runs added for the analysis of the shells (methods run: r²SCAN+rVV10) used 4.1 vCPU-hours.", "Of these, the runs added for the analysis of the band edges (methods run: r²SCAN+rVV10) used 4.2 vCPU-hours.", "A calculation may also rest on runs that weren't added for it."]}}